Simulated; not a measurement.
{"material": "amorphous Si₆₈H₂₀N₁₂ at 2.412 g/cm³", "nominal_atomic_percent": {"H": 20.0, "N": 12.0, "Si": 68.0}, "how_its_cells_were_made": "Learned potentials (NEPs) cooled 6 melts of about 116 atoms (starting temperature 2500 to 3000 K) at 5.4 to 26 K/ps, at the stated density. Of several coolings of each, the amorphous one of lowest energy was annealed by the learned potential PET-MAD. The amorphous ones were 6 from NEP89. VASP, in r²SCAN+rVV10 without spin, then relaxed each glass's atoms at 0 K. Springs hindered gas molecules from forming while it was hot. The density is an input. So fast a quench leaves far more dangling bonds than a real film has, and the composition may really crystallise or unmix.", "cells": 6, "density": {"method": "It's an input.", "g_per_cm3": 2.41}, "pressure": {"method": "The static pressure at that density, in r²SCAN+rVV10 by our DFT code.", "known_error": "It was within 1.5 GPa of VASP's in 19 films. It depends on the quench, and isn't a prediction of a deposited film's stress.", "gpa": 3.9}, "thermal_conductivity": {"method": "Calculated by the harmonic theory of Allen and Feldman, in r²SCAN+rVV10 without spin, by our plane-wave PAW DFT code. That relaxed each cell's atoms again at its volume, to 0.003 eV/Å, and found its force constants by perturbation theory, at 500 eV and the k-point (¼, ¼, ¼). They were interpolated to 4×4×4 wavevectors, with the long-ranged forces of the Born charges. Those forces are left out in cells 1, 2, 3, 5 and 6, where the filled and empty levels at that k-point, which may be a defect's, lie within 0.5 eV, and the levels there are smeared by 0.05 eV. A mode's diffusivity sums its couplings to the others by the heat flux, and we gave that sum's delta function a Gaussian's standard deviation of 1.2 meV, which is four spacings of the lower half of the modes. The modes have Bose–Einstein statistics, and the structure is frozen at every temperature. Anharmonicity, the long free paths of sound waves, any electrons' heat and a film's interfaces are left out.", "known_error": "It failed its check, and can read far too low. For 17 films of silicon nitride, silicon and carbon at room temperature, it gave a median 0.7 of the measured value, and 0.4 to 1.0 for eight in ten. It told them apart no better than one constant does. Hydrogenated silicon came out at a third of the measured value, and a bulk diamond-like carbon at under a tenth. Three carbon films read 0.8 to 1.5 at room temperature, and 0.4 to 0.9 at 100 K.", "numerical_tests": "In tests on ten networks' cells, more k-points moved the value at 300 K by 1% or less, and the Born charges' forces by up to 3%. Twice the atoms raised silicon's by 11%. VASP's force constants, with our own sum, agreed within about 1% in one cell.", "cautions": ["Some of these results are doubtful; see the notes after them."], "at_300_k_w_per_m_k": 0.675, "its_standard_error_over_the_cells": 0.01, "by_cell_at_300_k_w_per_m_k": {"1": 0.675, "2": 0.664, "3": 0.683, "4": 0.71, "5": 0.685, "6": 0.635}, "thermal_diffusivity_at_300_k_mm2_per_s": 0.358, "by_temperature_w_per_m_k": {"100 K": 0.389, "150 K": 0.518, "200 K": 0.596, "250 K": 0.644, "300 K": 0.675, "400 K": 0.711, "500 K": 0.73, "600 K": 0.741}, "notes_on_the_results": {"cautions": ["In cells 1, 2, 3, 4 and 6, halving or doubling the Gaussian changes the value at 100 K by 11 to 16%."]}}, "minimum_thermal_conductivity": {"method": "Cahill and Pohl's formula, for comparison, with the speeds of sound from Voigt's averages of VASP's r²SCAN+rVV10 elastic constants. For those a learned potential proposed how the ions follow a strain.", "known_error": "For 17 films, the value at 300 K was a median 0.75 of the measured one, and 0.55 to 1.5 for eight in ten. It told them apart no better than one constant does.", "longitudinal_and_transverse_speeds_km_per_s": [7.68, 4.32], "at_300_k_w_per_m_k": 1.2, "at_high_temperature_w_per_m_k": 1.5}, "thermodynamics": {"method": "Our harmonic sums over the same r²SCAN+rVV10 modes of our DFT code, at constant volume.", "known_error": "They weren't checked against measurements. They leave out anharmonicity, expansion, the glass transition and the configurational entropy.", "heat_capacity_j_per_g_k": {"100 K": 0.283, "150 K": 0.453, "200 K": 0.592, "250 K": 0.7, "300 K": 0.783, "400 K": 0.894, "500 K": 0.964, "600 K": 1.01}, "vibrational_entropy_at_300_k_j_per_k_and_mole_of_atoms": 15.5, "zero_point_energy_mev_per_atom": 101.0}, "vibrations": {"method": "Our sums over the same harmonic r²SCAN+rVV10 modes and Allen–Feldman diffusivities of our DFT code, with the cells pooled. A participation ratio is 1 where all atoms share a mode's energy equally.", "known_error": "They weren't checked against measurements. In four cells of various glasses, VASP's wavenumbers agreed within about 5 cm⁻¹ (root mean square). So small a cell describes the lowest band poorly, and overstates a localised mode's participation ratio.", "columns": ["per cent of the modes", "their mean diffusivity in mm²/s", "per cent of the conductivity at 300 K", "their mean participation ratio at Γ", "per cent of the infrared intensity at Γ, by the Born charges of cell 4"], "by_wavenumber_per_cm": {"0 to 200": [21.9, 0.648, 58.4, 0.41, 1.0], "200 to 400": [24.1, 0.358, 31.1, 0.37, 4.3], "400 to 600": [27.4, 0.122, 9.5, 0.25, 9.1], "600 to 800": [10.1, 0.036, 0.7, 0.06, 22.1], "800 to 1000": [8.2, 0.026, 0.2, 0.06, 37.9], "1000 to 1200": [1.5, 0.012, 0.0, 0.03, 6.4], "1400 to 1600": [0.1, 0.0, 0.0, 0.01, 0.0], "1600 to 1800": [0.1, 0.005, 0.0, 0.01, 0.0], "1800 to 2000": [0.1, 0.0, 0.0, 0.01, 0.0], "2000 to 2200": [4.2, 0.002, 0.0, 0.01, 11.7], "2200 to 2400": [1.8, 0.001, 0.0, 0.01, 4.3], "3200 to 3400": [0.1, 0.0, 0.0, 0.01, 1.9], "3400 to 3600": [0.1, 0.0, 0.0, 0.01, 0.4]}}, "run_times": ["r²SCAN+rVV10 relaxation, perturbation theory and Allen–Feldman sums in our DFT code, 5 runs (113 to 118 atoms): 645 to 1,469 s each on 16 vCPUs (AMD EPYC).", "r²SCAN+rVV10 relaxation, perturbation theory with a field and Allen–Feldman sums in our DFT code (119 atoms): 1,881 s on 16 vCPUs (AMD EPYC)."]}